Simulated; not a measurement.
{"formula": "K2Mg(CO3)2", "space_group": "R-3m", "property": "the elastic constants, and the bulk, shear and Young's moduli, in a hybrid", "method": {"name": "small strains in a hybrid, starting from the crystal as relaxed in B3LYP", "program": "dft", "run_in": "B3LYP", "as_run": ["The DFT code strained the relaxed crystal in B3LYP. Its stresses are corrected for a coarse k-mesh by runs of r²SCAN."], "by_quantity": ["bulk modulus: B3LYP, Hill's mean"], "in_general": "The crystal is strained slightly along each independent direction, in the hybrid that relaxed it and its own magnetic order. Each cell's atoms are relaxed on a coarse k-mesh, and r²SCAN's change of stress on a fine one corrects for that, except in a magnetic or correlated insulator, or where a strain nearly closes r²SCAN's gap. The moduli are Hill's means at 0 K. The DFT code relaxes the crystal and each strained cell's atoms, and gives the stresses. Our own scripts combine them and fit the constants."}, "notes": ["The DFT code strained the relaxed crystal in B3LYP. Its stresses are corrected for a coarse k-mesh by runs of r²SCAN."], "caution": "Some of these results are doubtful; see the notes after them.", "structure": {"cell": {"a": 5.176, "c": 17.836}, "sites": [["K", "6c", 0, 0, 0.2101], ["Mg", "3a", 0, 0, 0], ["C", "6c", 0, 0, 0.4026], ["O", "18h", 0.1435, 0.8565, 0.596]], "relaxed_in": "B3LYP", "starting_structure": "a calculated one from the Materials Project"}, "values": {"bulk_modulus_in_GPa": 54, "shear_modulus_in_GPa": 29, "Young's_modulus_in_GPa": 73}, "notes_on_the_results": {"notes": ["Elastic constants in GPa (atoms relaxed under strains of about 1%, x along a and y in the plane of a and b): C₁₁ = 156, C₁₂ = 51.8, C₁₃ = 22.3, C₃₃ = 53.7, C₄₄ = 14.3, C₁₄ = −2.2.", "A polycrystal, by Hill's mean: bulk modulus 53.5 GPa, shear modulus 28.6 GPa, Young's modulus 72.9 GPa, Poisson's ratio 0.27. The crystal is so anisotropic that the mean is only a rough guide, since Reuss's and Voigt's bounds put the bulk modulus between 45.0 and 62.1 GPa and the shear modulus between 23.1 and 34.1 GPa.", "Held at B3LYP's lattice and not its own, and with its atoms relaxed, r²SCAN gives a bulk modulus of 46.9 GPa and a shear modulus of 26.9 GPa."]}, "run_times": {"this_calculation": ["r²SCAN relaxation in a fixed cell for the elastic constants (11 atoms, 196 k-points, 5 steps): 13 s on 4 vCPUs (AMD EPYC).", "r²SCAN relaxation in a fixed cell for the elastic constants, 4 runs (11 atoms, 196 k-points): from 9 s (5 steps) to 21 s (7 steps) on 16 vCPUs, summing to 61 s.", "B3LYP relaxation in a fixed cell for the elastic constants, 4 runs (11 atoms, 25 k-points): from 9 s (5 steps) to 20 s (4 steps) on 16 vCPUs, summing to 58 s.", "r²SCAN single point for the elastic constants, 8 runs (11 atoms): from 4 s (25 k-points) to 9 s (196 k-points) on 4 vCPUs (AMD EPYC), summing to 54 s.", "Together these used 36 vCPU-minutes."]}}